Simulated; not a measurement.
{"formula": "CuRh2S4", "space_group": "Fd-3m", "property": "sound speeds, the Debye temperature, and rough estimates of the thermal conductivity", "method": {"name": "Christoffel's equation for sound, starting from the crystal as relaxed in vdW-DF2", "program": "VASP 6.6.1", "run_in": "vdW-DF2", "by_quantity": ["Debye temperature, longitudinal speed of sound, transverse speed of sound: vdW-DF2, from the elastic constants"], "in_general": "The elastic constants, from strained cells in the ground state's own method, give the speeds and the Debye temperature. Cahill's model gives the conductivity of a glass, and Slack's formula a rough one for the crystal, with no scattering calculated and the anharmonicity guessed from Poisson's ratio. In our test on 51 measured crystals, with r²SCAN's elastic constants, Slack's was typically off by a factor of 2.6, either way. The ground state's own program gives the stresses. Our own scripts fit the elastic constants to them, and apply the published formulas."}, "values": {"longitudinal_sound_speed_of_a_polycrystal_in_km/s": 5.02, "shear_sound_speed_of_a_polycrystal_in_km/s": 2.47, "Debye_mean_of_the_sound_speeds_in_km/s": 2.77, "highest_sound_speed_in_any_direction_in_km/s": 5.08, "lowest_sound_speed_in_any_direction_in_km/s": 2.41, "acoustic_impedance_of_a_polycrystal_in_MRayl": 25.1, "Debye_temperature_from_the_elastic_constants_in_K": 310, "least_lattice_thermal_conductivity_at_300_K_by_Cahill's_model_in_W/(m_K)": 0.72, "lattice_thermal_conductivity_at_300_K_by_Slack's_formula_in_W/(m_K)": null}, "structure": {"origin_choice": 2, "cell": {"a": 10.182}, "sites": [["Cu", "8a", 0.125, 0.125, 0.125], ["Rh", "16d", 0.5, 0.5, 0.5], ["S", "32e", 0.2596, 0.2596, 0.2596]], "relaxed_in": "vdW-DF2", "starting_structure": "a measured one from the Crystallography Open Database"}, "notes_on_the_results": {"notes": ["Sound, from the elastic constants by VASP's vdW-DF2: in a polycrystal 5.02 km/s lengthwise and 2.47 in shear, from a bulk modulus of 85.6 GPa, a shear modulus of 30.5 GPa and a density of 5.00 g/cm³. Its acoustic impedance is 25.1 MRayl.", "The three waves' speeds in km/s are 5.08, 2.41 and 2.41 along a. Over all directions they range from 2.41 to 5.08.", "Debye temperature: 310 K, from a mean speed of 2.77 km/s, which is over the single crystal's directions and weights the slowest waves most.", "Cahill's model gives 0.72 W/(m K) at 300 K for the conductivity that its lattice would have as a glass, which is roughly the least that it could have.", "In vdW-DF2 it is a metal, whose electrons carry and scatter heat, so Slack's estimate is left out."]}, "run_times": {"this_calculation": ["The learned potential PET-OMat, finite-difference Hessian to precondition DFT's relaxation, 2 runs (14 atoms): 11 s each on 4 vCPUs (Intel Xeon).", "VASP, vdW-DF2 relaxation in a fixed cell for the elastic constants, 2 runs (14 atoms, 8×8×8 k-mesh, 4 steps): 20 min each on 16 vCPUs.", "Together these used 11 vCPU-hours."]}}